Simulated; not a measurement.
{"formula": "Y2TeS2", "space_group": "Immm", "property": "electric field gradients and quadrupole couplings", "method": {"name": "r²SCAN+rVV10", "program": "dft", "known_error": "In our tests on 74 crystals, 83 quadrupole couplings of various elements lay typically 10% from the measured ones, and within 25% four times in five, though small ones can be far off."}, "notes": ["The gradients are for atoms at rest. Vzz is the tensor's principal value of largest size. A coupling is the size of eQVzz/h, for the isotope's tabulated quadrupole moment Q (Stone, IAEA, INDC(NDS)-0833, 2021).", "Spin–orbit coupling is left out, which can move the gradients at and beside Te. In our tests it moved some heavy elements' by next to nothing, and Bi's in Bi₂Se₃ by over half.", "The remaining notes are on the crystal's structure and ground state.", "The gap in r²SCAN+rVV10 is typically 20 to 30% too narrow, by our tests.", "With spin–orbit coupling a gap in r²SCAN+rVV10 is usually too narrow, so it needn't be nearer the real one than the gap without."], "values": {"sites": {"Y": {"Vzz_1e21_V_per_m2": 2.0, "asymmetry": 0.33}, "Te": {"Vzz_1e21_V_per_m2": -6.69, "asymmetry": 0.53}, "S": {"Vzz_1e21_V_per_m2": 0.25, "asymmetry": 0.56, "Vzz_axis": "along b (towards a neighbouring Y)", "isotope": "33S", "quadrupole_coupling_size_MHz": 0.421, "highest_NQR_line_MHz": 0.221}}}, "structure": {"cell": {"a": 4.179, "b": 5.343, "c": 13.375}, "sites": [["Y", "4i", 0, 0, 0.1668], ["Te", "2b", 0, 0.5, 0.5], ["S", "4j", 0.5, 0, 0.2981]], "relaxed_in": "r²SCAN+rVV10", "starting_structure": "a calculated one from the Materials Project"}, "ground_state": {"method": "r²SCAN+rVV10", "program": "dft", "energy_above_hull_meV_per_atom": 15, "magnetic_order": "none"}, "notes_on_the_results": {"notes": ["By Löwdin's projections, S's p orbital along the axis of Vzz holds 1.59 electrons, and the two across it 1.61 each on average. These counts move charge from anions to cations, so they compare only between sites with like neighbours, and to about 0.03 electron. In our tests an imbalance of under 0.2 electron followed the gradient poorly."]}, "run_times": {"this_property": ["r²SCAN+rVV10 single point with electric field gradients (5 atoms, 240 k-points): 11 s on 4 vCPUs (AMD EPYC).", "r²SCAN+rVV10 single point (5 atoms, 240 k-points): 13 s on 4 vCPUs (AMD EPYC).", "Together these used 96 vCPU-seconds."]}}